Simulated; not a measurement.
{"film": "amorphous InGaZnO₄ (cooled at 3 K/ps)", "defect": "an oxygen vacancy", "method": "Plane-wave PAW DFT in VASP 6.6.1, with the potentials In_d, Ga_d_GW, Zn, O and H, at 450 eV, in a periodic amorphous cell of about 72 metal atoms, made self-consistent at the one k-point (¼, ¼, ¼). Each run begins with a rough one in PBEsol, which in a charged cell gives a BRMIX warning, as it starts from neutral atoms. Every run is a single point at a structure that r²SCAN relaxed in our DFT code, in a cell that a learned potential had quenched. A defect's structure is a minimum from a search about one site. It needn't be the lowest there, nor its charge the stable one. The cell has one defect for about 100 O, and a uniform background cancels any charge. Its O are matched to the perfect film's by the least movement, which also names any vacant site, and a distance from the defect is from the nearest of that site and its H. r²SCAN and LAK are meta-GGAs, and HSE06 is a screened hybrid. A quadrupole coupling, as NMR sees it, is C_Q = eQV_zz/h, where V_zz is the largest principal value in size of the electric field gradient at the nucleus, with the atoms at rest and no spin. η is that tensor's asymmetry, from 0 to 1, and near 1 the sign of C_Q means little. Q is 2.85783 for ²H, −25.58 for ¹⁷O, 772 for ¹¹⁵In, 107 for ⁷¹Ga and 122 for ⁶⁷Zn, in mb (Pyykkö, Mol. Phys. 116, 1328, 2018), the last good to 8%. The cores are frozen, so their polarisation is left out. The atoms described are any H, any hydroxyl's O, the nearest metal to any H on metal and, where electrons are trapped, the nearby metal or pair of metals whose spheres gain most s electrons in r²SCAN. Beside an H, those must also match the metals that hold the electrons in our DFT code. If that leaves no O or no metal, the most changed one is added, which is that within 4 Å whose 1s level the defect moves most, up or down. In, Ga and Zn count as bonded to O within 2.65, 2.35 and 2.5 Å, and to H within 2.45, 2.2 and 2.25, and H to O within 1.3.", "film's_making": "The film is modelled by 8 cubic, periodic and stoichiometric cells of 168 atoms, with no surface and no hydrogen of their own. A learned potential cooled each from a melt, at 3 K/ps from 1,900 to 700 K, at no pressure. r²SCAN relaxed the cells to zero pressure, though a cube keeps a shear stress of about 1 GPa, and aged them: it put a vacancy (neutral, and +2) or a proton at each O, or a hydride beside each metal atom, relaxed, undid that and relaxed again, and kept any form that was over 0.04 eV lower with no O–O or metal–metal bond. A wider search can still find lower ones. A sputtered or ALD film isn't made so, and its structure may differ.", "known_errors": "Against PySCF's r²SCAN with all electrons in 11 small molecules, the gradients at In, Ga and Zn were on average 10 to 12% too small with the usual potentials, and 2 to 4% with semicore ones, which free the next s and p shells. With either they were about 4% too small at O, and 3% too large at H. In four cells of amorphous InGaZnO₄, semicore potentials raised In's by 10%, Ga's by 9% and Zn's by 4%. No value here is corrected for that. In five defects' cells with the usual potentials, a cutoff of 600 eV or four k-points moved an element's in r²SCAN by under 1% on average. No larger cell was tried, and no second code has repeated a film.", "lab_check": "Against seven measured couplings of Zn, Ga and O in crystalline oxides and hydroxides, r²SCAN's median miss was 20%, which misses our bar of 15%, LAK's 20% and HSE06's 18%. r²SCAN's were 20 to 26% too small at three Ga, 43% at the one Zn, and up to 17% too large at three O. With semicore potentials, which we tried afterwards, its median miss was 18%. We found none at In or H, or in a film.", "series": "Quadrupole couplings: oxygen vacancies in amorphous InGaZnO₄ (cooled at 3 K/ps)", "cell": {"name": "cell 4, site 151", "atoms_with_no_defect": "In24 Ga24 Zn24 O96", "side_Å": 12.76, "film's_density_g/cm³": 5.88}, "charge": "+2", "metals_about_the_vacant_site_in_the_perfect_film": "Ga2Zn", "atoms_within_4_Å_of_the_defect_or_described_below,_by_their_numbers_in_this_cell,_xyz_in_Å": "the vacant site: 0.00 0.00 0.00; O 106: -1.22 0.80 0.45; Ga 26: -0.81 -0.57 1.59; Ga 41: -1.45 0.13 -1.30; O 150: -0.55 -1.37 -1.90; O 96: 0.73 -1.47 1.93; Zn 48: 1.23 1.75 -1.62; O 142: 2.51 0.66 -0.79; O 163: -0.73 1.64 -2.06; O 76: -1.82 -1.93 0.82; Zn 60: -0.52 -2.73 -0.46; O 117: 1.48 -2.57 -0.41; Zn 63: 2.69 -1.20 -1.16; O 102: -0.87 0.04 3.34; O 80: -3.28 0.02 -1.21; O 120: 0.93 3.43 -0.77; In 5: -3.36 1.39 0.69; Ga 34: 1.96 -2.79 1.46; Ga 45: 0.40 -1.57 -3.49; In 1: -1.05 3.65 -0.80", "nuclei": [{"nucleus": "¹⁷O of atom 106", "is": "the most changed O within 4 Å", "neighbours_(and_how_many_O_each_metal_has)": "Ga at 1.82 Å (4 O), Ga at 1.89 Å (4 O), In at 2.24 Å (6 O)", "from_the_defect_Å": 1.53, "in_the_perfect_film": "In at 2.06 Å (6 O), In at 2.09 Å (5 O), In at 2.13 Å (6 O)", "moved_from_there_Å": 1.46, "in_the_perfect_film_in_r²SCAN": {"C_Q_MHz": 3.91, "η": 0.47}, "C_Q_MHz": {"r²SCAN": 3.57, "LAK": 3.35, "HSE06": 3.68}, "η": {"r²SCAN": 0.37, "LAK": 0.38, "HSE06": 0.38}}, {"nucleus": "¹¹⁵In of atom 1", "is": "the most changed metal within 4 Å", "neighbours": "O at 2.00, 2.01, 2.20, 2.21 and 2.39 Å; nearest metal Zn at 3.08 Å", "from_the_defect_Å": 3.88, "in_the_perfect_film": "O at 2.05, 2.06, 2.13, 2.25, 2.25 and 2.43 Å; nearest metal Zn at 2.95 Å", "moved_from_there_Å": 0.22, "in_the_perfect_film_in_r²SCAN": {"C_Q_MHz": -325, "η": 0.95}, "C_Q_MHz": {"r²SCAN": -473, "LAK": -469, "HSE06": -502}, "η": {"r²SCAN": 0.16, "LAK": 0.16, "HSE06": 0.17}}], "other_atoms_within_4_Å": {"columns": "the atom (and its neighbours), its distance from the defect in Å, C_Q in MHz in the perfect film in r²SCAN, the same here in r²SCAN, LAK and HSE06, and η here in r²SCAN", "rows": ["Ga 26 (4 O) 1.87 -19.0 24.8 24.7 25.6 0.46", "Ga 41 (4 O) 1.95 16.6 16.8 16.9 17.5 0.46", "O 150 (Ga2Zn) 2.41 5.47 6.05 5.70 6.24 0.62", "O 96 (Ga3) 2.54 5.16 5.13 4.75 5.36 0.46", "Zn 48 (4 O) 2.68 34.7 29.4 29.9 30.0 0.48", "O 142 (GaZn2) 2.72 4.55 5.33 4.98 5.47 0.49", "O 163 (InGa2Zn) 2.73 3.52 2.22 2.07 2.37 0.69", "O 76 (InGaZn2) 2.78 -2.62 -2.73 -2.62 -2.84 0.90", "Zn 60 (4 O) 2.82 24.7 29.8 30.5 30.1 0.39", "O 117 (GaZn3) 3.00 -2.18 2.31 2.20 2.35 0.94", "Zn 63 (4 O) 3.17 -21.5 -18.1 -18.4 -18.9 0.71", "O 102 (In2Ga2, was In2Ga) 3.45 3.60 -2.32 -2.26 -2.39 0.70", "O 80 (In2GaZn) 3.50 2.57 -2.28 -2.23 2.41 1.00", "O 120 (In2Zn) 3.64 5.13 4.81 4.39 5.05 0.55", "In 5 (6 O) 3.70 -358 178 177 188 0.57", "Ga 34 (5 O) 3.71 17.2 15.6 15.7 16.1 0.93", "Ga 45 (4 O) 3.85 -15.0 -17.1 -17.2 -18.0 0.52"]}, "run_times": ["r²SCAN ground state, with core levels and field gradients, in VASP, 2 runs (167 to 168 atoms): 603 to 926 s each on 16 vCPUs (AMD EPYC).", "LAK ground state, with core levels and field gradients, in VASP (167 atoms): 679 s on 16 vCPUs (Intel Xeon).", "HSE06 ground state, with core levels and field gradients, in VASP (167 atoms): 3,911 s on 16 vCPUs (Intel Xeon)."]}